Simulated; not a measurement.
{"formula": "MnB2", "space_group": "P6/mmm", "property": "relaxed structure and ground state", "method": {"name": "BLYP", "program": "dft", "in_general": "The crystal is relaxed with density functional theory in a plane-wave PAW code, using BLYP, a GGA functional, with spin. DFT starts from a learned potential's guess (PET-MAD or PET-OMat) where that lies near the starting structure, and from the starting structure too where the guess goes far. A few collinear magnetic orders are tried wherever a moment survives, and the relaxation keeps the starting symmetry unless such an order lowers it. All this is at 0 K, for perfectly ordered crystals, without zero-point energy, spin–orbit coupling, a Hubbard U or long-range dispersion forces."}, "structure": {"cell": {"a": 3.002, "c": 3.07}, "sites": [["Mn", "1a", 0, 0, 0], ["B", "2d", "1/3", "2/3", 0.5]], "relaxed_in": "BLYP", "starting_structure": "a measured one from the Crystallography Open Database", "before_relaxation": {"space_group": "P6/mmm", "cell": {"a": 3.007, "c": 3.037}, "sites": [["Mn", "1a", 0, 0, 0], ["B", "2d", "1/3", "2/3", 0.5]]}}, "values": {"volume_Å3_per_atom": 7.99, "density_g_per_cm3": 5.3, "formation_energy_eV_per_atom": -0.202, "band_gap_eV": 0.0, "magnetic_order": "antiferromagnetic", "net_spin_moment_μB_per_formula_unit": 0.0, "largest_atomic_spin_moment_μB": 2.36}, "measured": ["Measured at an unlisted temperature: a = 3.007 Å and c = 3.037 Å (Acta Chemica Scandinavica, 1960; COD 9015638). The relaxed volume is 0.8% larger."], "notes_on_the_results": {"notes": ["Relaxed MnB₂: space group P6/mmm, 3 atoms in the primitive cell, 7.99 Å³ per atom, 5.30 g/cm³", "Neighbours: Mn has 12 B at 2.32 Å and 8 Mn (6 at 3.00 and 2 at 3.07 Å). B has 3 B at 1.73 Å and 6 Mn at 2.32 Å.", "Formation energy: −0.202 eV per atom, from α-Mn (space group I-43m, taken as ferrimagnetic, unlike the real metal) and α-rhombohedral B (space group R-3m).", "Magnetism: antiferromagnetic, with no net moment. Spins are parallel out to 3.00 Å, and opposed in all of the Mn–Mn pairs at 3.07 Å and in all at 4.29 Å. The spins form alternating (001) layers, 3.1 Å apart. The moments within atomic spheres, whose radii are about 0.4 of each atom's shortest bond and so grow with it, are Mn ±2.36 μB.", "This is the lowest state found from 14 collinear starts. On the structure relaxed from parallel spins, rougher runs with fewer k-points give the states these energies in meV per Mn, by the share of Mn–Mn pairs that are opposed: this order (none at 2.99 Å, all at 3.03 Å and none at 5.18 Å), −77; none at 2.99 Å, half at 3.03 Å and none at 5.18 Å, −13.5; parallel (1.8 μB on Mn), 0; 1/3 at 2.99 Å, all at 3.03 Å and 2/3 at 5.18 Å, +44. With each relaxed and with the full k-points, this state lies 81 meV per Mn below parallel spins. The list leaves out further states, from +146 up.", "Band gap (BLYP): none, so it is a metal. Its electrons could fill whole bands, but these overlap the next by at least 0.75 eV. The density of states at the Fermi level, averaged over about 0.1 eV, is 0.22 per eV per atom."]}, "run_times": {"this_calculation": ["BLYP single point, 19 runs: from 1 s (3 atoms, 8×8×8 k-mesh, spin-polarised) to 26 s (12 atoms, 432 k-points, spin-polarised, light settings) on 4 vCPUs, summing to 2.0 min.", "BLYP relaxation, 4 runs (spin-polarised): from 5 s (3 atoms, 12×12×12 k-mesh, 5 steps) to 30 s (6 atoms, 882 k-points, 5 steps) on 4 vCPUs, summing to 83 s.", "BLYP relaxation, 3 runs (spin-polarised): from 8 s (3 atoms, 22×22×22 k-mesh, 5 steps) to 9 s (6 atoms, 2,048 k-points, 4 steps) on 16 vCPUs (AMD EPYC), summing to 26 s.", "BLYP single point with band energies, 3 runs (6 atoms, 2,048 k-points, spin-polarised): from 6 s (bands at 27 k-points) to 10 s (bands at 330 k-points) on 4 vCPUs (AMD EPYC), summing to 22 s.", "BLYP single point with band energies (6 atoms, 2,048 k-points, bands at 1,046 k-points, spin-polarised): 7 s on 16 vCPUs (AMD EPYC).", "Together these used 24 vCPU-minutes."]}}